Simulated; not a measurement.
{"fragment": "CH3CHOH", "formula": "C2H5O", "covered_by": "CH2CHCH2*, 3 in the cell, or 2.7 a nm²", "face": "Mo(110)", "about": "Part of a network of reactions for the thermal atomic layer deposition of Mo on itself. The slab was cut from the crystal at rev-vdW-DF2's lattice (a = 3.149 Å), and is 6.7 Å thick, with its lowest 50% of atoms held. In rev-vdW-DF2's tests of this slab with Cl, CO and an adatom, a finer k-mesh than the energies' moved an energy of adsorption by up to 0.03 eV (1.5%), a wider cell (where the site was the same) by 0.02 eV (0.8%), and more held layers by 0.02 eV (0.9%), where the percentages are of those energies' mean size. ", "method": "Plane-wave PAW DFT in our DFT code. rev-vdW-DF2 made the structures and vibrations, from starts that learned potentials proposed, and r²SCAN+rVV10, optB88-vdW and RPBE are single points on those structures. optB88-vdW is close kin to rev-vdW-DF2, so their agreement shows little. RPBE has no dispersion, so it binds large fragments too weakly, to the slab and to each other. A star marks what is adsorbed. Energies are electronic, with no zero-point energy unless they say so. PET-MAD ran with D3 dispersion. The slab is Mo64, with its lowest 32 atoms held, in a cell of 1.12 nm² by 25 Å, with a dipole correction. Its k-mesh is 2×2 shifted for structures and 3×3 for energies, which are extrapolated from a Gaussian smearing of 0.2 eV. Each energy had a search for lower electronic states. rev-vdW-DF2's also tested for a magnet, and the other methods have spin only where it found one. In a bond or a structure the slab's atoms are marked (s) and the layer's (l), and z is from the slab's highest atom under the layer alone. Atoms count as bonded within 1.22 times the sum of their covalent radii plus 0.1 Å, and hollows of different stacking aren't told apart. Wavenumbers are with the slab held still, so by the reduced mass the stretch of a bond to one of its atoms is too low, by up to about half where that atom is much the lighter. The layer is held still too, so the stretch of a heavy atom's bond to one of its light atoms can be several times too low. The layer's copies are spectators, and whatever the equation names is added to them. Every structure has that same count, which stay whole on the slab but are arranged anew, and its energy is taken against the layer alone, as its own search arranged it, which needn't be the lowest way. What is added can squeeze the spectators into the rest of a small cell, which can cost more than on a wide face at this coverage. Only a metal atom that is added, bare or in a complex, may bond to spectators, and not if one of its ligands is their like. Any other bond to one counts as another species, and so as another step. Whether such a layer would form, or last at a process's temperature, isn't tested here.", "the_layer_alone_in_rev-vdW-DF2": {"copies_by_their_bonds": {"C to 1 Mo; C to 2 Mo; C to 3 Mo; H to 1 Mo (×2)": 2, "C to 1 Mo; C to 3 Mo (×2); H to 1 Mo (×2)": 1}}, "known_errors": ["Against 9 binding energies of H, O and small molecules on Ru, Rh and Ir, derived from measurements, the mean absolute error was 0.33 eV (29% of the mean size) in rev-vdW-DF2, 0.49 (43%) in r²SCAN+rVV10, 0.33 (29%) in optB88-vdW and 0.29 (25%) in RPBE. In rev-vdW-DF2, all of them were too strong. RPBE's error is mostly that of NH₃ and two alkanes, which it binds too weakly or not at all. In rev-vdW-DF2, 7 differences between them of over 0.2 eV (0.61 on average) were 25% off, and 100% had the right sign. So rev-vdW-DF2 missed our pass mark (0.2 eV and 25%, with differences under 50% off and 85% right in sign). Trends between faces are barely tested. No measured case had a halogen, a precursor or a large ligand, or was on Mo or a compound.", "That check is of clean faces. Among spectators only two values were checked, water's binding among O on Ru and CO's barrier to burning among O on Rh (with 0.44 of a layer, against the measured 0.5), and the mean absolute error was 0.18 eV (20% of the mean size) in rev-vdW-DF2, 0.33 (37%) in r²SCAN+rVV10, 0.18 (21%) in optB88-vdW and 0.27 (30%) in RPBE. These are too few for a pass.", "A lower arrangement may exist. A fragment that is no step's reactant has seldom had such a start.", "Of 161 random states and tops on covered faces, a search twice as long from another seed found one lower by over 0.1 eV for 29 (18%), by 1.12 eV at most, and only a higher one for 25. It found one for 1 of the 2 that had none.", "In 14 random cases with no spin in the narrower cells, VASP's r²SCAN+rVV10 gave the saddles' heights over their two ends within 0.008 eV of this program's on average (1.0% of their mean size), and 0.04 eV at worst."], "search": "The learned potential PET-MAD relaxed 72 starts, and then 48 changes to the lowest. Some were set aside, as it bonded to a spectator (4 starts); a spectator broke up (3 starts); it broke up (2 starts). Another learned potential relaxed the lowest again. DFT relaxed 5 of the proposed structures.", "reaction": "2 CH4(g) + H2O(g) → CH3CHOH* + 2.5 H2(g)", "its_energy_eV": {"covered": {"rev-vdW-DF2": 1.4, "r²SCAN+rVV10": 1.49, "optB88-vdW": 1.3, "RPBE": 2.7, "range": "1.40 eV, 81% of their mean size (0.19 eV without RPBE)", "signs": "agree"}, "clean": {"rev-vdW-DF2": 0.98, "r²SCAN+rVV10": 1.03, "optB88-vdW": 0.97, "RPBE": 2.14}}, "rise_from_the_clean_face_eV": {"rev-vdW-DF2": 0.42, "r²SCAN+rVV10": 0.45, "optB88-vdW": 0.33, "RPBE": 0.56, "range": "0.23 eV, 52% of their mean size (0.12 eV without RPBE)", "signs": "agree"}, "in_rev-vdW-DF2": {"bonded": "C to 2 Mo; H to 1 Mo; O to 1 Mo", "bonded_on_the_clean_face": "C to 2 Mo; H to 1 Mo; O to 1 Mo", "bonds_to_the_slab_Å": {"C5–Mo(s)": [2.27, 2.56], "H6–Mo(s)": [2.12], "O7–Mo(s)": [2.22]}, "own_bonds_Å": {"C1–H2": 1.11, "C1–H3": 1.1, "C1–H4": 1.1, "C1–C5": 1.53, "C5–H6": 1.15, "C5–O7": 1.5, "O7–H8": 0.98}, "bader_charge_e": -0.56, "bader_charges_e": {"C1": 0.03, "H2": -0.02, "H3": 0.01, "H4": 0.01, "C5": 0.02, "H6": -0.08, "O7": -1.06, "H8": 0.53}, "work_function_eV": {"the_layer_alone": 3.64, "with_it": 3.34}, "wavenumbers_cm-1": "111 120 152 174 237 300 356 438 469 710 931 963 1037 1076 1168 1298 1343 1418 1424 2438 2884 2982 3041 3492", "to_the_nearest_spectators_Å": ["H3–H(l) 2.05", "H4–H(l) 2.64", "H3–H(l) 3.76"], "structure_Å": "C1 0.00 0.00 3.10; H2 0.56 -0.23 4.03; H3 -0.94 -0.57 3.13; H4 -0.25 1.07 3.11; C5 0.83 -0.36 1.87; H6 1.04 -1.48 1.97; O7 2.17 0.29 2.08; H8 2.74 -0.27 2.65; Mo(s) -0.05 0.46 -0.06; Mo(s) 0.85 -2.02 -0.07; Mo(s) 2.68 0.50 -0.08; H(l) -2.18 -1.78 2.02; H(l) -0.46 3.41 1.90; H(l) -1.27 -4.31 2.95"}, "run_times": ["a search for a fragment's layers with the learned potential PET-MAD (128 atoms): 2,305 s on 16 vCPUs (AMD EPYC).", "anneals by molecular dynamics, and relaxations with a learned potential, and not DFT (88 atoms): 115 s on one shared H100.", "relaxations with a learned potential, and not DFT, 2 runs (88 to 96 atoms): 1 to 2 s each on one shared H100.", "rev-vdW-DF2 relaxation of a slab in our DFT code, 10 runs (88 to 96 atoms): 65 to 345 s each on 16 vCPUs (AMD EPYC, Intel Xeon).", "rev-vdW-DF2 single point on a slab in our DFT code, with a search for lower electronic states, 3 runs (88 to 96 atoms): 36 to 521 s each on 16 vCPUs (AMD EPYC).", "a search for a fragment's poses with the learned potential PET-MAD (72 atoms): 450 s on 16 vCPUs (AMD EPYC).", "a search for a fragment's poses among spectators with the learned potential PET-MAD (96 atoms): 686 s on 16 vCPUs (AMD EPYC).", "r²SCAN+rVV10 single point on a slab in our DFT code, with a search for lower electronic states, 2 runs (88 to 96 atoms): 150 to 230 s each on 16 vCPUs (AMD EPYC).", "optB88-vdW single point on a slab in our DFT code, with a search for lower electronic states, 2 runs (88 to 96 atoms): 41 to 89 s each on 16 vCPUs (AMD EPYC, Intel Xeon).", "RPBE single point on a slab in our DFT code, with a search for lower electronic states, 2 runs (88 to 96 atoms): 42 to 101 s each on 16 vCPUs (AMD EPYC, Intel Xeon).", "rev-vdW-DF2 force constants of an adsorbate by finite differences in our DFT code, 2 runs (96 atoms): 459 to 2,049 s each on 16 vCPUs (AMD EPYC, Intel Xeon)."]}